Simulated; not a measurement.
{"formula": "Sr8Ga3N8", "space_group": "C2/m", "property": "orbital make-up of the electronic states", "method": {"name": "r²SCAN, with Löwdin's projections of the states", "program": "our DFT code", "known_error": "In our tests on 61 crystals, our DFT code and VASP agreed within 0.05 eV on a centre and 1 point on a share nine times in ten, but another choice of orbitals often changes a share by 10 to 60% of itself, and typically moves a centre by 0.1 eV, or by 0.3 for an early metal's d and 0.7 for a metal's p."}, "notes": ["Our DFT code projects the states on free atoms' orbitals, made orthogonal by Löwdin's method, and our own script averages over energy, so counts and shares are approximate.", "A shell's centre is the mean energy of the middle 80% of its filled states, over all its element's atoms, and its marks are the means around their 10% and 90% points. Its count includes its share of the bonds, so a formally empty shell has one too.", "What a shell has below the lowest energy that is counted, as in the 2s bands of N, O and F, is left out, so its count can be short.", "Energies are from the Fermi level, and states are counted down to −12 eV, or −17 for Ga 4s. A shell may have gaps between its marks, so its centre is a mean and needn't be a level. Weight in a distant band can pull a mark far out, and the centre too.", "Densities of states are of both spins, and are converged to about 5%, except beside narrow peaks and in dips. Those at the Fermi level are averaged over about 0.1 eV, so beside a steep edge they take in its tail.", "The rest of the states lies in shells that aren't named, such as most elements' outer s, or in no orbital, as between the atoms. Most metals' empty p shells aren't projected on, so their neighbours' counts and shares take in part of that weight.", "The empty d shell of Sr is projected on for the shares, and not for the counts.", "The d shell of Sr is wide enough to take in part of the neighbours' states, so its weight at the Fermi level can be too high.", "The remaining notes are on the crystal's structure and ground state.", "r²SCAN can give a metal moments that are too large, or that the real one lacks, and can choose the wrong order."], "caution": "The crystal's structure or ground state is in some doubt; see the notes after the results.", "structure": {"cell": {"a": 18.931, "b": 5.345, "c": 7.645, "beta": 106.79}, "sites": [["Sr", "4i", 0.097, 0, 0.4504], ["Sr", "4i", 0.1748, 0, 0.9849], ["Sr", "4i", 0.3045, 0, 0.6876], ["Sr", "4i", 0.4646, 0, 0.2459], ["Ga", "2a", 0, 0, 0], ["Ga", "4i", 0.3108, 0, 0.2975], ["N", "4i", 0.027, 0, 0.7921], ["N", "4i", 0.2146, 0, 0.3347], ["N", "4i", 0.3205, 0, 0.0586], ["N", "4i", 0.3976, 0, 0.5015]], "relaxed_in": "r²SCAN", "starting_structure": "a calculated one from the Alexandria database"}, "values": {"filled_shells": {"Ga 4s": {"electrons_per_atom": 0.9, "centre_eV": -7.98, "lower_mark_eV": -14.0, "upper_mark_eV": -5.9}, "Ga 4p": {"electrons_per_atom": 1.3, "centre_eV": -3.61, "lower_mark_eV": -4.2, "upper_mark_eV": -2.5}, "N 2p": {"electrons_per_atom": 4.5, "centre_eV": -2.8, "lower_mark_eV": -4.8, "upper_mark_eV": -1.8}}, "states_at_the_fermi_level_per_eV_per_atom": 0.08, "mean_states_per_eV_per_atom_in_ranges_from_the_fermi_level": {"−1.5 to 0 eV": 0.048, "−0.3 to 0 eV": 0.1, "0 to 0.3 eV": 0.065, "0 to 1.5 eV": 0.33}, "shares_at_the_fermi_level_percent": {"N 2p": 35, "Sr 4d": 23, "Ga 4p": 7, "Ga 4s": 2, "the rest": 33}, "states_at_the_fermi_level_per_eV_per_atom_of_its_element": {"Sr 4d": 0.044, "Ga 4s": 0.013, "Ga 4p": 0.034, "N 2p": 0.066}}, "ground_state": {"method": "r²SCAN", "program": "our DFT code", "energy_above_hull_meV_per_atom": 40, "magnetic_order": "ferromagnetic", "kind_of_order_is_decided_in_this_method": false}, "notes_on_the_results": {"notes": ["Within 1.5 eV of the Fermi level the density of states, per eV and atom and averaged over about 0.1 eV, is highest (0.54) at +0.45 eV. It stays above half of that from +0.33 to +1.23 eV. Unaveraged, it is under 0.002, as in a gap or a very light band, from about −1.37 to −0.92 eV.", "The remaining notes are on the crystal's structure and ground state.", "The magnetic order is undecided, since no order with opposed spins was tried."]}, "run_times": {"this_property": ["Our DFT code, r²SCAN single point with density of states, 2 runs (19 atoms, 245 k-points, 1,521-point k-mesh for the density of states, spin-polarised): 5.0 to 5.9 min each on 16 vCPUs (AMD EPYC).", "Of these, the runs added for the analysis of the shells (methods run: r²SCAN) used 80 vCPU-minutes.", "Of these, the runs added for the analysis of the Fermi level (methods run: r²SCAN) used 94 vCPU-minutes.", "A calculation may also rest on runs that weren't added for it."]}}